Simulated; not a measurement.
{"formula": "RbAuInCl6", "space_group": "C2", "property": "refractive index and optical absorption", "method": {"name": "r²SCAN+rVV10 by independent particles, moved to HSE06's gap, without excitons, local fields, phonons or spin–orbit coupling", "program": "dft", "known_error": "We have no test on magnets, and in our tests on 54 other crystals with direct gaps over 1.2 eV, it missed the refractive index measured below the gap by 3% on average."}, "notes": ["The onsets share the error of HSE06's gap. We have no test on such magnets, and in our tests on 44 magnetic insulators of 3d metals HSE06 missed the measured gap by 0.7 eV on average.", "The remaining notes are on the crystal's structure and ground state.", "Without a U, the gap in r²SCAN+rVV10 of a compound with moments on an open d shell can be several times too narrow.", "r²SCAN+rVV10 can choose the wrong magnetic order, or give one to a crystal that really has none."], "caution": "Some of these results are doubtful; see the notes after them.", "values": {"refractive_index_at_long_wavelengths": 1.8, "electronic_permittivity": 3.25, "refractive_index_at_589_nm": 1.83, "refractive_index_at_589_nm_by_polarisation": {"at 40° from c": 1.73, "at 54° from b": 1.86, "at 36° from b": 1.88}, "birefringence_at_long_wavelengths": 0.176, "birefringence_at_589_nm": 0.158, "abbe_number": null, "onset_of_direct_absorption_at_1_per_μm_eV": 1.85, "onset_above_band_gap_eV": 0.1, "onset_of_direct_absorption_at_10_per_μm_eV": 3.5, "direct_absorption_at_589_nm_per_μm": 0, "efficiency_of_an_ideal_solar_cell_0.5_μm_thick_by_direct_absorption_percent": 5.4}, "structure": {"cell": {"a": 7.19, "b": 10.786, "c": 7.04, "beta": 96.99}, "sites": [["Rb", "2a", 0, 0, 0], ["Au", "2b", 0, 0.7088, 0.5], ["In", "2b", 0, 0.3565, 0.5], ["Cl", "4c", 0.1245, 0.5427, 0.7123], ["Cl", "4c", 0.1609, 0.2235, 0.7461], ["Cl", "4c", 0.2, 0.866, 0.672]], "relaxed_in": "r²SCAN+rVV10", "starting_structure": "a calculated one from the Alexandria database"}, "ground_state": {"method": "r²SCAN+rVV10", "program": "dft", "energy_above_hull_meV_per_atom": 87, "magnetic_order": "antiferromagnetic", "kind_of_order_is_decided_in_this_method": false}, "notes_on_the_results": {"notes": ["Every transition is moved up by 0.96 eV, which makes the least direct gap 1.85 eV, as in HSE06. The band gap in HSE06 is 1.75 eV, and without phonons nothing is absorbed between the two.", "The transition across r²SCAN+rVV10's least direct gap is weak: its Kane energy 2|p|²/m is 0.01 eV, as a mean over polarisations. No transition at that point up to 3.0 eV higher has a mean Kane energy of 1 eV.", "Up to 9 eV, the mean ε₂, smoothed by 0.1 eV, has 6 peaks, of which the lowest in energy and the most prominent are 0.23 at 2.8 eV, 1.7 at 4.6 eV, 1.9 at 5.7 eV and 2.7 at 7.1 eV.", "The mean index rises by 0.2895 from 656 to 486 nm, for an Abbe number of 2.9, which doesn't count, since the crystal absorbs at or near those wavelengths.", "Sunlight (AM1.5G) offers 21.0 mA/cm² above the band gap of 1.75 eV, of which a film 500 nm thick on a mirror, with no reflection at its front, absorbs 4.2 by direct transitions. With only the radiative loss of a perfect absorber with that gap, a film's efficiency would be 5.4%. That is as uncertain as the absorption near the edge.", "The shift exceeds the gap that it corrects, so the strength of the absorption near the edge is uncertain. Where that absorption is strong, the index is uncertain too, even at long wavelengths. In a magnet one shift for all transitions is crude, and those within an ion's own shell, which colour many such crystals, are missing. If p, d or f levels of Au form a band edge, spin–orbit coupling mixes them, which can brighten a weak or forbidden transition, though not one that parity forbids.", "The remaining notes are on the crystal's structure and ground state.", "The magnetic order is undecided, since the lowest states are too close to rank with confidence.", "The gap depends on the order: in r²SCAN+rVV10 and on the same k-points, another state, with a net moment of 1.0 μB per formula unit, has a gap that is 0.09 eV narrower."]}, "run_times": {"this_property": ["HSE06 single point with band energies (18 atoms, 18 k-points, bands at 6 k-points, spin-polarised): 64 s on 32 vCPUs (Intel Xeon).", "r²SCAN+rVV10 single point with independent-particle optics (18 atoms, 90 k-points, 178 bands, k·p interpolation between the k-points, spin-polarised): 6.3 min on 16 vCPUs (Intel Xeon).", "r²SCAN+rVV10 single point with independent-particle optics (18 atoms, 90 k-points, 1 k-point for the optics, 29 empty bands, spin-polarised): 1.8 min on 16 vCPUs (Intel Xeon).", "Together these used 2.7 vCPU-hours."]}}